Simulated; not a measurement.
{"formula": "Cu2SiSeS2", "space_group": "Imm2", "property": "point defect", "of": {"defect": "F on S's site"}, "method": {"name": "r²SCAN supercell at one k-point, searched from several starting structures in PBEsol, corrected for its size, and set against HSE06's band edges", "program": "VASP 6.6.1, with our DFT code for the band edges and the permittivity, and pydefect 0.10.1 for the correction", "known_error": "Twenty donors' levels were 0.15 eV from measured ones on average, but the seven deeper than 0.1 eV were 0.4 off and the worst 1.4; formation energies were 0.5 eV off for Schottky and Frenkel pairs, nearly all in halides, and a like calculation of neutral oxygen vacancies was 0.8 eV off."}, "notes": ["Charges from +1 to −1 were calculated, in a supercell of 54 atoms whose images lie 11.1 Å apart. There, at one mean-value k-point, away from Γ, VASP relaxed nine defect structures with PBEsol, and then, with r²SCAN, the best at each charge that the defect held. A relaxation stops, often at its first step in the second functional, once it is predicted to gain under 4 meV more in the first or 8 meV in the second, and that gain is counted. One that runs out of steps may have up to 50 meV left. The size correction (after Kumagai and Oba) uses a static permittivity of 9.8 to 12.5 by axis.", "F₂ is taken as no richer than at 1000 K and 1 bar, and all else is at 0 K.", "The remaining notes are on the crystal's structure and ground state.", "r²SCAN puts Cu's and Ag's filled d levels too high, so such a compound's gap is typically 0.6 to 1.1 eV too narrow, and can close."], "caution": "Some of these results are doubtful; see the notes after them.", "values": {"host_band_gap_eV": 1.26, "stable_charges": [1, -1], "further_charges_may_be_stable": true, "transition_levels": [{"charges": "+1/-1", "above_valence_band_eV": 1.17, "below_conduction_band_eV": 0.09}], "formation_energy_with_fermi_level_at_valence_band_top_eV": {"+1": 0.9, "-1": 3.25}, "formation_energy_with_fermi_level_in_mid_gap_eV": 1.53, "growth_for_these_energies": {"favours_the_defect": "most", "chemical_potentials_from_elements_at_0_K_eV": {"F": -4.14, "S": -0.99}, "in_equilibrium_with": ["solid Cu₄Si from our own calculations", "solid Cu₅Si₂S₇ (structure by analogy)", "solid Cu₃SiSe₄ from OQMD", "solid SiF₄ from the Materials Project"]}}, "structure": {"cell": {"a": 3.745, "b": 11.056, "c": 5.371}, "sites": [["Cu", "4d", 0, 0.3252, 0], ["Si", "2a", 0, 0, 0.0602], ["Se", "2b", 0, 0.5, 0.2856], ["S", "4d", 0, 0.1631, 0.2632]], "relaxed_in": "r²SCAN", "starting_structure": "a calculated one, made by putting other elements into a structure from the Materials Project or the Crystallography Open Database and relaxing it with the learned potential PET-OMat"}, "ground_state": {"method": "r²SCAN", "program": "our DFT code", "energy_above_hull_meV_per_atom": 5, "magnetic_order": "none"}, "notes_on_the_results": {"notes": ["Aligned by the mean electrostatic potential, HSE06's valence-band top lies 0.69 eV below r²SCAN's, and its conduction-band bottom 0.07 eV above r²SCAN's, whose gap is 0.50 eV with the supercell's settings. Unless it is said below, a deep level stays put while those edges move, so its depth changes by that edge's shift.", "The level (+1/−1) takes more than one electron at once, but there the charge 0 lies 0.05 eV higher by a hydrogen-like estimate, so near that a negative U isn't shown.", "At a charge of +1, it has 1 Si at 1.61 Å, where S had 1 Si at 2.11 Å and 3 Cu at 2.27 Å (of which 3 Cu are now 3.05 to 3.30 Å away), and lies 0.7 Å off the site. At a charge of −1, it has 1 Si at 1.69 Å, where S had 1 Si at 2.11 Å and 3 Cu at 2.27 Å (of which 3 Cu are now 2.61 to 3.07 Å away), and lies 1.0 Å off the site, and one Cu atom has moved 0.9 Å off its site.", "These energies put the crystal 5 meV per atom above its competing phases of other formulas, which is within the functional's error, so it is taken as level with them, which narrows the chemical potentials' range or fixes them.", "The level (+1/−1) lies so near the conduction-band bottom that the charge −1 may not be stable. Only the nearest neighbours are listed, so longer bonds may be left out.", "Another form of this crystal is 5 meV per atom lower, so this one may be unstable to a distortion that this supercell can't hold."]}, "run_times": {"this_property": ["Our DFT code, r²SCAN single point (6 atoms, 72 k-points): 6 s on 4 vCPUs (Intel Xeon 6975P-C).", "Our DFT code, HSE06 single point with band energies (6 atoms, 135 k-points, bands at 1 k-point): 36 s on 16 vCPUs (AMD EPYC).", "Our DFT code, r²SCAN single point with band energies (6 atoms, 243 k-points, bands at 4 k-points): 10 s on 4 vCPUs (AMD EPYC).", "Our DFT code, r²SCAN DFPT Γ-point phonons, permittivity and Born charges with their ground state (6 atoms, 320 k-points, further k-points of its own for the field's response): 2.4 min on 4 vCPUs (Intel Xeon 6975P-C).", "pydefect, finite-size charge corrections, 11 runs: 2 to 5 s each on 4 vCPUs, summing to 30 s.", "Its runs, timed or not, include those on the perfect crystal, and any on an element, but not those behind its hull of competing phases."]}}